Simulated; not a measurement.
{"material": "amorphous Ge₄₀Sb₂₃Te₃₇", "nominal_atomic_percent": {"Ge": 40.0, "Sb": 23.0, "Te": 37.0}, "how_its_cells_were_made": "A learned potential (a NEP) cooled 6 melts of about 100 atoms (starting temperature 1200 K) at 0.7 K/ps, under 0.3 GPa, and another, PET-MAD, annealed them. VASP, in r²SCAN+rVV10 without spin, then relaxed each glass's atoms and volume at 0 K. The melts were cooled under a load, which was chosen to bring six trial glasses near their measured densities. So fast a quench leaves more disorder than a real glass has, and the composition may really crystallise or unmix.", "cell": "Number 6 of 6. One cell's values scatter about the glass's.", "atoms_in_the_cell": {"Ge": 41, "Sb": 24, "Te": 38}, "structure": {"method": "A learned potential's quench, last relaxed in r²SCAN+rVV10 by our DFT code.", "cubic_cell_side_angstrom": 14.715, "positions_angstrom": {"Ge": [[0.3, 2.34, 5.4], [5.78, 9.36, 7.06], [3.17, 2.03, 13.38], [1.25, 4.97, 0.48], [10.07, 6.56, 2.01], [11.93, 5.19, 12.36], [5.09, 7.45, 11.31], [13.78, 10.34, 11.14], [9.13, 8.16, 11.83], [9.84, 7.06, 4.4], [14.04, 5.26, 1.99], [6.68, 12.16, 4.34], [9.42, 4.17, 2.19], [14.4, 10.23, 0.27], [3.48, 9.64, 8.07], [12.59, 13.87, 4.48], [11.6, 3.23, 13.9], [6.2, 0.11, 7.04], [9.91, 4.88, 7.96], [11.4, 3.08, 9.09], [2.26, 7.09, 14.4], [10.52, 3.12, 4.42], [3.77, 5.99, 12.75], [2.16, 8.76, 2.75], [4.39, 3.12, 0.44], [9.9, 5.99, 11.14], [0.93, 3.02, 13.65], [12.57, 1.61, 5.23], [10.87, 9.04, 13.28], [12.42, 7.05, 1.4], [0.9, 10.86, 5.54], [8.58, 0.14, 6.34], [6.39, 2.22, 4.26], [11.05, 10.7, 2.36], [2.57, 14.58, 14.24], [9.71, 10.03, 0.44], [12.61, 7.28, 13.62], [8.23, 11.67, 14.03], [13.08, 9.3, 2.2], [12.14, 1.21, 7.62], [13.17, 4.17, 10.42]], "Sb": [[14.62, 2.14, 11.3], [7.53, 6.06, 5.42], [9.26, 10.04, 9.98], [4.23, 10.29, 14.27], [1.46, 14.71, 6.77], [7.05, 11.05, 11.67], [11.49, 13.3, 2.02], [1.32, 11.49, 8.23], [0.15, 8.52, 12.88], [1.32, 7.02, 9.81], [9.29, 9.74, 4.17], [12.28, 0.96, 12.62], [5.35, 2.46, 7.96], [0.19, 0.93, 0.51], [8.1, 8.44, 1.81], [14.08, 5.54, 8.33], [10.42, 13.88, 8.02], [5.37, 13.05, 8.78], [6.18, 14.6, 13.05], [5.08, 2.2, 11.56], [5.72, 5.94, 9.19], [3.77, 14.31, 1.9], [2.95, 4.22, 2.38], [1.83, 1.61, 2.81]], "Te": [[4.78, 14.03, 5.02], [7.5, 13.76, 10.58], [1.99, 11.1, 1.21], [2.81, 7.18, 7.42], [7.32, 11.49, 7.0], [11.54, 5.37, 5.6], [5.56, 8.03, 4.8], [13.27, 12.52, 14.55], [3.32, 10.44, 4.55], [8.57, 2.77, 6.4], [6.16, 11.66, 1.07], [0.49, 13.26, 4.37], [13.86, 9.07, 4.71], [3.71, 12.92, 12.53], [6.86, 4.68, 2.96], [3.54, 0.8, 9.51], [7.95, 4.42, 10.35], [6.87, 8.27, 13.13], [9.13, 14.05, 14.08], [0.31, 4.96, 4.4], [0.71, 12.3, 11.31], [11.66, 12.14, 6.24], [4.26, 3.36, 5.56], [12.61, 3.09, 1.65], [9.05, 3.05, 14.52], [14.1, 14.44, 8.62], [6.0, 1.28, 1.45], [5.89, 4.72, 13.71], [11.18, 7.18, 9.17], [4.3, 7.76, 1.34], [11.29, 11.23, 11.82], [2.74, 4.63, 10.76], [7.58, 7.91, 8.32], [10.12, 1.68, 10.95], [14.0, 9.55, 8.6], [8.65, 14.06, 3.87], [1.13, 3.43, 7.73], [3.68, 9.55, 10.72]]}}, "density": {"method": "The volume that VASP's r²SCAN+rVV10 gave after the learned potential's quench.", "known_error": "It was about 4% under the measured density in 32 chalcogenide glasses and films.", "g_per_cm3": 5.6}, "thermal_conductivity": {"method": "Calculated by the harmonic theory of Allen and Feldman, in r²SCAN+rVV10 without spin, by our plane-wave PAW DFT code. That relaxed the cell's atoms again at its volume, to 0.003 eV/Å, and found its force constants by perturbation theory, at 300 eV and Γ. They were interpolated to 4×4×4 wavevectors. The long-ranged forces of the Born charges are left out in this cell, where the filled and empty levels at that k-point, which may be a defect's, lie within 0.5 eV, and the levels there are smeared by 0.05 eV. A mode's diffusivity sums its couplings to the others by the heat flux, and we gave that sum's delta function a Gaussian's standard deviation of 0.33 meV, which is four spacings of the lower half of the modes. The modes have Bose–Einstein statistics, and the structure is frozen at every temperature. Anharmonicity, the long free paths of sound waves, any electrons' heat and a film's interfaces are left out.", "known_error": "It usually reads low, and it failed its check on changes. For about 35 chalcogenide glasses and films at room temperature, it gave a median of about 0.75 of the measured value, and 0.6 to 1.15 for eight in ten. Most bulk selenides read about 0.7, as did Ge₂Sb₂Te₅, the best-measured film, while one laboratory's films and two Te-rich glasses mostly read high. It followed the changes among bulk Ge–Ga–Se glasses, but among like tellurides it did worse than assuming none. Other temperatures are unchecked, and many such glasses soften or crystallise below 600 K.", "at_300_k_w_per_m_k": 0.157, "along_x_y_and_z_at_300_k_w_per_m_k": [0.165, 0.143, 0.162], "by_temperature_w_per_m_k": {"100 K": 0.146, "150 K": 0.152, "200 K": 0.155, "250 K": 0.156, "300 K": 0.157, "400 K": 0.157, "500 K": 0.158, "600 K": 0.158}}, "run_times": ["r²SCAN+rVV10 relaxation, perturbation theory and Allen–Feldman sums in our DFT code (103 atoms): 2,646 s on 16 vCPUs (AMD EPYC)."]}